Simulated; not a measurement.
{"formula": "BaNi3(P2O7)2", "space_group": "P2_1/c", "property": "refractive index and optical absorption", "method": {"name": "r²SCAN+U by independent particles, moved to HSE06's gap, without excitons, local fields, phonons or spin–orbit coupling", "program": "dft", "known_error": "We have no test on magnets, and in our tests on 54 other crystals with direct gaps over 1.2 eV, it missed the refractive index measured below the gap by 3% on average."}, "notes": ["In a magnet one shift for all transitions is crude, and those within an ion's own shell, which colour many such crystals, are missing.", "The onsets share the error of HSE06's gap. In our tests on 44 magnetic insulators of 3d metals, HSE06 missed the measured gap, mostly an edge of absorption, by 0.7 eV on average, and was usually too wide.", "Coordinates of k are in the reciprocal axes of the conventional cell.", "The remaining notes are on the crystal's structure and ground state.", "In our tests on oxides of divalent Mn or Ni, the gap in r²SCAN with a U was mostly too narrow, by up to 1.8 eV.", "r²SCAN+U can choose the wrong magnetic order, or give one to a crystal that really has none."], "structure": {"cell": {"a": 7.533, "b": 7.788, "c": 9.589, "beta": 112.89}, "sites": [["Ba", "2a", 0, 0, 0], ["Ni", "2b", 0.5, 0, 0], ["Ni", "4e", 0.3177, 0.1249, 0.4759], ["P", "4e", 0.1089, 0.0518, 0.6977], ["P", "4e", 0.3977, 0.7015, 0.1952], ["O", "4e", 0.0946, 0.5167, 0.8143], ["O", "4e", 0.1307, 0.1698, 0.5806], ["O", "4e", 0.1884, 0.6337, 0.1765], ["O", "4e", 0.2359, 0.1133, 0.8596], ["O", "4e", 0.3606, 0.6275, 0.6155], ["O", "4e", 0.4784, 0.5728, 0.1146], ["O", "4e", 0.4949, 0.2066, 0.1332]], "relaxed_in": "r²SCAN+U (U = 2.4 eV on Ni)", "starting_structure": "a guess, made by putting other elements into another crystal's structure, and relaxing or resizing it with learned potentials"}, "values": {"refractive_index_at_long_wavelengths": 1.7, "electronic_permittivity": 2.89, "refractive_index_at_589_nm": 1.72, "refractive_index_at_589_nm_by_polarisation": {"along b": 1.71, "at 38° from a": 1.71, "at 15° from c": 1.73}, "birefringence_at_long_wavelengths": 0.019, "birefringence_at_589_nm": 0.019, "abbe_number": 65, "onset_of_direct_absorption_at_1_per_μm_eV": 5.63, "onset_above_band_gap_eV": 0.25, "onset_of_direct_absorption_at_10_per_μm_eV": 6.41, "direct_absorption_at_589_nm_per_μm": 0, "efficiency_of_an_ideal_solar_cell_0.5_μm_thick_by_direct_absorption_percent": 0.0}, "ground_state": {"method": "r²SCAN+U", "program": "dft", "energy_above_hull_meV_per_atom": 0, "magnetic_order": "antiferromagnetic"}, "notes_on_the_results": {"notes": ["Every transition is moved up by 1.27 eV, which makes the least direct gap 5.38 eV, as in HSE06. That is also its band gap.", "The transition across r²SCAN+U's least direct gap, at the zone-boundary point k = (0.5, 0, 0), is forbidden or nearly so: its Kane energy 2|p|²/m is under 0.01 eV. No transition at that point up to 3.0 eV higher has a mean Kane energy of 1 eV.", "Some polarisation reaches 1 per μm at 5.61 eV, and at 5.71 eV all of them do, a spread of 0.09 eV. The first polarisation lies along b and the last at 47° from a, 90° apart. In between, the strongest absorption falls back to 1.2 per μm, at 5.68 eV."]}, "run_times": {"this_property": ["HSE06 single point with band energies (44 atoms, 12 k-points, bands at 6 k-points, spin-polarised): 1.8 min on 16 vCPUs (AMD EPYC).", "r²SCAN+U single point with independent-particle optics (44 atoms, 80 k-points, 326 bands, k·p interpolation between the k-points, spin-polarised): 5.8 min on 16 vCPUs (AMD EPYC).", "r²SCAN+U single point with independent-particle optics (44 atoms, 80 k-points, 1 k-point for the optics, 111 empty bands, spin-polarised): 5.0 min on 16 vCPUs (Intel Xeon).", "Together these used 3.3 vCPU-hours."]}}